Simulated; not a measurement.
{"formula": "Bi2Ti2O7", "space_group": "C2/m", "property": "electric field gradients and quadrupole couplings", "method": {"name": "r²SCAN", "program": "dft", "known_error": "In our tests on 74 crystals, 83 quadrupole couplings of various elements lay typically 10% from the measured ones, and within 25% four times in five, though small ones can be far off."}, "notes": ["The gradients are for atoms at rest. Vzz is the tensor's principal value of largest size. A coupling is the size of eQVzz/h, for the isotope's tabulated quadrupole moment Q (Stone, IAEA, INDC(NDS)-0833, 2021, and for Bi arXiv:2503.19488). A site's number counts its element's sites in the structure's order. The gradients are calculated with harder PAW data than usual, which can change the gradients at elements other than Bi by about a tenth.", "Spin–orbit coupling is left out, which can move the gradients at and beside Bi. In our tests it moved some heavy elements' by next to nothing, and Bi's in Bi₂Se₃ by over half.", "The remaining notes are on the crystal's structure and ground state.", "With spin–orbit coupling a gap in r²SCAN is usually too narrow, so it needn't be nearer the real one than the gap without."], "caution": "Some of these results are doubtful; see the notes after them.", "structure": {"cell": {"a": 7.599, "b": 8.202, "c": 5.18, "beta": 96.19}, "sites": [["Bi", "4g", 0, 0.2845, 0], ["Ti", "4i", 0.2391, 0, 0.4595], ["O", "2c", 0, 0, 0.5], ["O", "4i", 0.3922, 0, 0.7719], ["O", "8j", 0.2254, 0.3278, 0.7408]], "relaxed_in": "r²SCAN", "starting_structure": "a calculated one from the Alexandria database"}, "values": {"sites": {"Bi": {"Vzz_1e21_V_per_m2": -27.9, "asymmetry": 0.67, "Vzz_axis": "along b", "isotope": "209Bi", "quadrupole_coupling_size_MHz": 284, "highest_NQR_line_MHz": 45.6}, "Ti": {"Vzz_1e21_V_per_m2": -1.83, "asymmetry": 0.13, "isotope": "49Ti", "quadrupole_coupling_size_MHz": 10.9, "highest_NQR_line_MHz": 2.33}, "O1": {"Vzz_1e21_V_per_m2": -1.9, "asymmetry": 0.59, "isotope": "17O", "quadrupole_coupling_size_MHz": 1.17, "highest_NQR_line_MHz": 0.332}, "O2": {"Vzz_1e21_V_per_m2": -5.55, "asymmetry": 0.37, "isotope": "17O", "quadrupole_coupling_size_MHz": 3.43, "highest_NQR_line_MHz": 1.0}, "O3": {"Vzz_1e21_V_per_m2": -2.81, "asymmetry": 0.96, "isotope": "17O", "quadrupole_coupling_size_MHz": 1.74, "highest_NQR_line_MHz": 0.462}}}, "ground_state": {"method": "r²SCAN", "program": "dft", "energy_above_hull_meV_per_atom": 47, "magnetic_order": "none"}, "notes_on_the_results": {"notes": ["By Löwdin's projections, Bi's p orbital along the axis of Vzz holds 0.59 electrons, and the two across it 0.50 each on average. These counts move charge from anions to cations, so they compare only between sites with like neighbours, and to about 0.03 electron. So small an imbalance says little about the gradient.", "Where the asymmetry is near 1, Vzz's sign and axis say little.", "The remaining notes are on the crystal's structure and ground state.", "Another structure of this formula, one from the Materials Project in space group Pna2_1, lies 29 meV per atom below the crystal.", "Without spin–orbit coupling, a wide gap in r²SCAN of an oxide of Bi is typically within about 10% of the measured edge of absorption."]}, "run_times": {"this_property": ["r²SCAN single point with electric field gradients (11 atoms, 250 k-points, 800 eV cutoff): 16 s on 4 vCPUs (AMD EPYC).", "r²SCAN single point (11 atoms, 250 k-points): 10 s on 4 vCPUs (AMD EPYC).", "Together these used 1.7 vCPU-minutes."]}}